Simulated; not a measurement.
{"formula": "BaCuScTe3", "space_group": "Cmcm", "property": "spin–orbit splittings at the band edges", "method": {"name": "r²SCAN with spin–orbit coupling", "program": "dft", "known_error": "In our tests on 11 semiconductors with no atom heavier than tellurium, r²SCAN's split-off energies were typically 5% under the measured ones (in Carrier and Wei, arXiv:cond-mat/0403409), while its gaps are usually too narrow, and its spin splittings have had only one test against measurement (Sakano et al., arXiv:1205.3005)."}, "notes": ["The bands, and so the gap, were made self-consistent with spin–orbit coupling, with no atom moved.", "The crystal has an inversion, which with time reversal keeps every level twofold, so no band's spins are split.", "Coordinates of k are in the reciprocal axes of the conventional cell.", "The remaining notes are on the crystal's structure and ground state.", "r²SCAN+rVV10 puts Cu's and Ag's filled d levels too high, so such a compound's gap is typically 0.6 to 1.1 eV too narrow, and can close.", "With spin–orbit coupling a gap in r²SCAN+rVV10 is usually too narrow, so it needn't be nearer the real one than the gap without."], "caution": "Some of these results are doubtful; see the notes after them.", "structure": {"cell": {"a": 4.317, "b": 14.662, "c": 10.981}, "sites": [["Ba", "4c", 0, 0.2485, 0.25], ["Cu", "4c", 0, 0.5344, 0.25], ["Sc", "4a", 0, 0, 0], ["Te", "4c", 0, 0.9328, 0.25], ["Te", "8f", 0, 0.3672, 0.5523]], "relaxed_in": "r²SCAN+rVV10", "starting_structure": "a calculated one, made by putting other elements into a structure from the Materials Project or the Crystallography Open Database and relaxing it with the learned potential PET-OMat"}, "values": {"r²SCAN_gap_without_the_coupling_eV": 0.44, "r²SCAN_gap_with_the_coupling_eV": 0.25, "valence_top_at": "Γ", "conduction_bottom_at": "zone-boundary point k = (0, 1, 0)", "valence_spin_splitting_meV": 0, "valence_spin_splitting_coefficient_α_eV_Å": 0, "conduction_spin_splitting_meV": 0, "conduction_spin_splitting_coefficient_α_eV_Å": 0}, "ground_state": {"method": "r²SCAN+rVV10", "program": "dft", "energy_above_hull_meV_per_atom": 0, "magnetic_order": "none"}, "notes_on_the_results": {"notes": ["Without the coupling, the valence edge at Γ has three levels within 303 meV. With it, the second pair of levels there lies 178 meV lower than the first, and the third 787 meV lower. The closest fit to one threefold level has a split-off energy of 661 meV. That doesn't count as a value, since levels so far apart may be unrelated, and fit by chance.", "Without the coupling, the conduction edge isn't a threefold level that lies clear of the other bands, so it gets no split-off energy."]}, "run_times": {"this_property": ["r²SCAN single point, 2 runs (12 atoms): 7 s (48 k-points) and 11 s (120 k-points) on 4 vCPUs (AMD EPYC).", "r²SCAN single point with band energies (12 atoms, 80 k-points, bands at 71 k-points): 17 s on 16 vCPUs (AMD EPYC).", "r²SCAN single point with band energies (12 atoms, 80 k-points, bands at 15 k-points): 10 s on 4 vCPUs (AMD EPYC).", "r²SCAN+SOC single point with band energies (12 atoms, 40 k-points, with a search for the band edges over many further k-points): 14 s on 16 vCPUs (AMD EPYC).", "Together these used 10 vCPU-minutes."]}}